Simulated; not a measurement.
{"formula": "AgNb(PO4)2", "space_group": "C2/m", "property": "elastic stiffness", "method": {"name": "r²SCAN, from the stresses under strains of about 1% with the atoms relaxed, at 0 K", "program": "dft", "known_error": "In our tests of r²SCAN on semiconductors and insulators without moments, the bulk modulus was typically 6% from the measured one (167 crystals), and the shear modulus 4%, mostly too high (57)."}, "notes": ["The constants are the independent ones, in Voigt's notation, with x along a and y in the plane of a and b.", "The remaining notes are on the crystal's structure and ground state.", "r²SCAN puts Cu's and Ag's filled d levels too high, so such a compound's gap is typically 0.8 to 1.5 eV too narrow, and can close."], "structure": {"cell": {"a": 8.635, "b": 5.275, "c": 8.038, "beta": 98.95}, "sites": [["Ag", "2a", 0, 0, 0], ["Nb", "2c", 0, 0, 0.5], ["P", "4i", 0.3177, 0, 0.2892], ["O", "4i", 0.1997, 0, 0.4176], ["O", "4i", 0.2401, 0, 0.1112], ["O", "8j", 0.076, 0.2647, 0.6672]], "relaxed_in": "r²SCAN", "starting_structure": "a calculated one from the Alexandria database"}, "values": {"bulk_modulus_GPa": null, "shear_modulus_GPa": null, "young_modulus_GPa": null, "poisson_ratio": null, "elastically_stable": false, "elastic_constants_GPa": {"C11": 101, "C12": 52.9, "C13": 25.5, "C22": 166, "C23": 26.0, "C33": 40.0, "C44": 3.0, "C55": 48.6, "C66": 26.8, "C15": 43.4, "C25": 26.0, "C35": 34.3, "C46": 23.6}, "density_g_per_cm3": 3.59}, "ground_state": {"method": "r²SCAN", "program": "dft", "energy_above_hull_meV_per_atom": 16, "magnetic_order": "none"}, "notes_on_the_results": {"notes": ["The crystal is mechanically unstable, and has no moduli: a strain in the proportions ε₄ = 1, ε₆ = −0.6 lowers its energy."]}, "run_times": {"this_property": ["r²SCAN relaxation in a fixed cell for the elastic constants, 9 runs (12 atoms, 108 k-points): from 7 s (2 steps) to 22 s (8 steps) on 16 vCPUs (AMD EPYC), summing to 2.3 min."]}}